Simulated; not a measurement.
{"formula": "Pd6AgAl", "space_group": "P4/mmm", "property": "relaxed structure and formation energy", "method": {"name": "r²SCAN", "program": "dft", "known_error": "On alloys and other crystals with few anions or none in our tests, it missed measured formation enthalpies by 0.05 eV per atom and volumes by 1.5% on average. Its competing phases and elements may have used any of our builds. Put on one zero, their energies agreed within 0.13 meV per atom in nine of ten, but about one magnetic run in fifty ended in another state."}, "notes": ["A learned potential took the relaxation's first steps, and DFT finished it. No distortion of lower symmetry was looked for, except any that an order of spins or orbitals brings, so the crystal may be unstable against one.", "The hull is built from a list of measured and predicted phases of these elements, in the same method. Most of those were relaxed by a learned potential and then loosely by DFT, which in a few left the potential's cell as it was.", "In our tests the cohesive energies of 22 transition metals missed by 0.4 eV per atom on average, and a compound carries its elements' errors in proportion.", "The states at the Fermi level are averaged over about 0.1 eV.", "A label such as Pd1 counts that element's sites, in the structure's order.", "The formation energy is relative to fcc Pd (ferromagnetic in r²SCAN, unlike the real metal; the moments lower that metal by about 10 meV per Pd atom), fcc Ag and fcc Al.", "Our list of phases has no other structure of this formula, so none was compared."], "structure": {"cell": {"a": 3.964, "c": 7.626}, "sites": [["Pd", "1a", 0, 0, 0], ["Pd", "1b", 0, 0, 0.5], ["Pd", "4i", 0, 0.5, 0.2614], ["Ag", "1c", 0.5, 0.5, 0], ["Al", "1d", 0.5, 0.5, 0.5]], "relaxed_in": "r²SCAN", "before_relaxation": {"source": "a calculated one from the Alexandria database", "space_group": "P4/mmm", "cell": {"a": 3.989, "c": 7.769}, "sites": [["Pd", "1a", 0, 0, 0], ["Pd", "1b", 0, 0, 0.5], ["Pd", "4i", 0, 0.5, 0.2618], ["Ag", "1c", 0.5, 0.5, 0], ["Al", "1d", 0.5, 0.5, 0.5]]}}, "values": {"formation_energy_eV_per_atom": -0.323, "energy_above_hull_meV_per_atom": 43, "cohesive_energy_eV_per_atom": 4.21, "band_gap_eV": 0.0, "states_at_fermi_level_per_eV_per_atom": 0.93, "unenhanced_sommerfeld_coefficient_mJ_per_K2_per_mol_of_atoms": 2.2, "density_g_per_cm3": 10.72, "volume_Å3_per_atom": 14.98, "magnetic_order": "none", "dimensions_of_bonding": 3, "is_polar": false, "nearest_neighbours_Å": {"Pd–Al": 2.69, "Pd–Pd": 2.69, "Pd–Ag": 2.8}, "neighbours": {"Pd1": "4 Ag at 2.80 Å and 8 Pd at 2.81 Å [cuboctahedron]", "Pd2": "8 Pd at 2.69 Å and 4 Al at 2.80 Å [cuboctahedron]", "Pd3": "8 Pd (2 at 2.69, 4 at 2.80 and 2 at 2.81 Å), 2 Al at 2.69 Å and 2 Ag at 2.81 Å [cuboctahedron]", "Ag": "12 Pd (4 at 2.80 and 8 at 2.81 Å) [cuboctahedron]", "Al": "12 Pd (8 at 2.69 and 4 at 2.80 Å) [cuboctahedron]"}, "shortest_distances_of_other_pairs_Å": {"Ag–Al": 3.81, "Ag–Ag": 3.96, "Al–Al": 3.96}, "lowest_mixture_of_other_formulas": [{"formula": "Pd5Al", "space_group": "Pnma", "share_of_atoms": 0.75, "formation_energy_eV_per_atom": -0.463, "structure_is_from": "the Materials Project"}, {"formula": "PdAg", "space_group": "R-3m", "share_of_atoms": 0.25, "formation_energy_eV_per_atom": -0.076, "structure_is_from": "the Materials Project"}], "energy_above_that_mixture_meV_per_atom": 43}, "notes_on_the_results": {"notes": ["No lower state came from starting with parallel or opposed spins."]}, "run_times": {"relaxation_and_ground_state": ["The learned potential PET-MAD, first guess at the structure, which DFT may not use (8 atoms): 14 s on 4 vCPUs (AMD EPYC).", "r²SCAN single point, 11 runs (8 atoms): from 6 s (294 k-points, light settings) to 19 s (294 k-points, spin-polarised, light settings) on 4 vCPUs, summing to 2.2 min.", "r²SCAN relaxation (8 atoms, 300 k-points, 6 steps): 12 s on 4 vCPUs (AMD EPYC).", "r²SCAN relaxation (8 atoms, 810 k-points, 4 steps): 8 s on 16 vCPUs (AMD EPYC).", "r²SCAN single point with band energies (8 atoms, 384 k-points, bands at 186 k-points): 15 s on 4 vCPUs (AMD EPYC).", "Together these used 14 vCPU-minutes."]}}